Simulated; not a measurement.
{"formula": "Pb2Cu(PO4)2", "space_group": "C2/m", "property": "altermagnetism and spin splitting", "method": {"name": "r²SCAN+U (U = 3 eV on Cu)", "program": "dft", "known_error": "Its classing of a given order agreed with a second analysis for all 137 antiferromagnets in our tests, so it is as sure as the calculated order and structure."}, "notes": ["The values leave out spin–orbit coupling.", "The remaining notes are on the crystal's structure and ground state.", "In our tests on ten oxides and oxychlorides of divalent Cu, the gap in r²SCAN with a U missed measured ones by 0.4 eV on average, and was from 1.0 too narrow to 0.4 too wide.", "r²SCAN+U can choose the wrong magnetic order, or give one to a crystal that really has none.", "Where Cu is beyond divalent, the gap and the moments can be false: r²SCAN with a U gave both to LaCuO₃, whose films are paramagnetic metals (Wang et al., arXiv:2504.07369, 2025)."], "structure": {"cell": {"a": 11.627, "b": 5.118, "c": 6.676, "beta": 105.47}, "sites": [["Pb", "4i", 0.334, 0, 0.2883], ["Cu", "2a", 0, 0, 0], ["P", "4i", 0.3583, 0, 0.7956], ["O", "4i", 0.2305, 0, 0.6531], ["O", "4i", 0.4484, 0, 0.6647], ["O", "8j", 0.1261, 0.2566, 0.0601]], "relaxed_in": "r²SCAN+U (U = 3 eV on Cu)", "starting_structure": "a calculated one, made by putting other elements into a structure from the Materials Project or the Crystallography Open Database and relaxing it with the learned potential PET-OMat"}, "values": {"is_altermagnet": false, "largest_spin_moment_within_a_sphere_μB": 0.72}, "ground_state": {"method": "r²SCAN+U", "program": "dft", "energy_above_hull_meV_per_atom": 5, "magnetic_order": "antiferromagnetic"}, "notes_on_the_results": {"notes": ["In the calculated order, spins are opposed in all of the Cu–Cu pairs at 5.12 Å and in half at 6.35 Å. The real crystal's pattern can be another.", "It isn't an altermagnet, since a translation takes one spin's atoms to the other's, which makes the two spins' bands the same at every k-point. None of the orders that were searched is one."]}}